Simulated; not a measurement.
{"formula": "CuTi2O5", "space_group": "C2/c", "property": "magnetic ground state among collinear orders", "method": {"name": "r²SCAN+U (U = 3 eV on Cu and 1.4 eV on Ti)", "program": "dft", "known_error": "It can choose the wrong order, or give one to a crystal that really has none, and on three antiferromagnets of divalent Cu in our tests, r²SCAN with a U made the strongest coupling 1.3 to 1.9 times the measured one. Its competing phases and elements may have used one too. Put on one zero, their energies agreed within 0.13 meV per atom in nine of ten, but about one magnetic run in fifty ended in another state."}, "notes": ["The moments are spins alone, and a site's is that within a sphere whose radius is about 0.4 of its atom's shortest bond.", "A label such as O2 counts that element's sites, in the structure's order.", "In our tests on ten oxides and oxychlorides of divalent Cu, the gap in r²SCAN with a U missed measured ones by 0.4 eV on average, and was from 1.0 too narrow to 0.4 too wide."], "caution": "Some of these results are doubtful; see the notes after them.", "values": {"magnetic_order": "antiferromagnetic", "kind_of_order_is_decided_in_this_method": true, "net_moment_μB_per_formula_unit": 0.0, "site_moments_μB": {"Cu": [0.71, -0.71], "O2": [0.05, -0.05]}, "list_of_orders": [{"order": "the ground state's order (spins opposed in all of the Cu–Cu pairs at 3.46 Å, none at 5.03 Å, none at 5.75 Å and all at 5.77 Å)", "energy_meV_per_magnetic_atom": -13.1}, {"order": "spins opposed in all of the Cu–Cu pairs at 3.46 Å, none at 5.03 Å, all at 5.75 Å and none at 5.77 Å", "energy_meV_per_magnetic_atom": -13.1}, {"order": "spins opposed in all of the Cu–Cu pairs at 3.46 Å, all at 5.03 Å, half at 5.75 Å and half at 5.77 Å", "energy_meV_per_magnetic_atom": -12.1}, {"order": "spins opposed in half of the Cu–Cu pairs at 3.46 Å, none at 5.03 Å, none at 5.75 Å and half at 5.77 Å", "energy_meV_per_magnetic_atom": -6.6}, {"order": "parallel spins", "energy_meV_per_magnetic_atom": 0}]}, "structure": {"cell": {"a": 10.345, "b": 5.025, "c": 6.914, "beta": 109.07}, "sites": [["Cu", "4a", 0, 0, 0], ["Ti", "8f", 0.1347, 0.4811, 0.2233], ["O", "4e", 0, 0.1966, 0.25], ["O", "8f", 0.0812, 0.3503, 0.9425], ["O", "8f", 0.2058, 0.1915, 0.6676]], "relaxed_in": "r²SCAN+U (U = 3 eV on Cu and 1.4 eV on Ti)", "starting_structure": "a calculated one from the Open Quantum Materials Database"}, "ground_state": {"method": "r²SCAN+U", "program": "dft", "energy_above_hull_meV_per_atom": 57}, "notes_on_the_results": {"notes": ["By their coarse meshes of k-points, the list's energies can be several meV off.", "Spins are opposed in all of the Cu–Cu pairs at 3.46 Å. The spins form alternating (001) layers, 3.3 Å apart.", "This is the lowest state found from ten collinear starts. The list's distances and energies, per Cu, are from rougher runs with fewer k-points, on the structure relaxed from parallel spins. With the full k-points, and relaxed only where that promised a gain, this state lies 13.1 meV per Cu below parallel spins. Relaxing this order promised next to no gain, so its structure is the one to which the parallel start relaxed. The list leaves out further states, from −6.6 up.", "The electrons with a U may settle in several states, and this is the lowest that a search found in this cell."]}}